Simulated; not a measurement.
{"formula": "TlNpSnBr6", "space_group": "P-31c", "property": "Mössbauer parameters", "of": {"nucleus": "119Sn"}, "method": {"name": "r²SCAN", "program": "dft", "known_error": "In our tests its isomer shifts missed 27 measured ones by 0.12 mm/s on average, and its splittings were typically a quarter off, and too large for tin(II)."}, "notes": ["The parameters are for atoms at rest. Velocities are for the γ ray of 23.87 keV. They are calculated without the U, on the structure and in the magnetic order that r²SCAN+U gave. The splitting has the sign of eQVzz, for the excited level's tabulated quadrupole moment Q of −132 mb (Stone, IAEA, INDC(NDS)-0833, 2021).", "The hyperfine field rests on the calculated magnetic order, leaves out its orbital and dipolar parts, and isn't given as a value. At Sb in Pd₂MnSb it was 15% too large (Phys. Rev. C 13, OSTI 7362589).", "The isomer shift is against CaSnO₃ or SnO₂, from the density at the nucleus by a straight line that is fitted to the measured shifts of 27 sites. How well it ranks similar crystals hasn't been tested.", "Spin–orbit coupling is left out, which can move the gradients at and beside Tl, Np and Sn. In our tests it moved some heavy elements' by next to nothing, and Bi's in Bi₂Se₃ by over half.", "The gradients are those of the magnetic state, whose order, uneven filling of the orbitals or slight distortion can give a site a gradient or an asymmetry that the structure's symmetry forbids.", "The remaining notes are on the crystal's structure and ground state.", "The ground state's moments on neptunium are the spins alone, without the orbital moments that spin–orbit coupling brings. The real moments on neptunium, and their order, may be quite different, or they may vanish.", "With spin–orbit coupling a gap in r²SCAN+U is usually too narrow, so it needn't be nearer the real one than the gap without.", "r²SCAN+U can choose the wrong magnetic order, or give one to a crystal that really has none."], "caution": "The crystal's structure or ground state is in some doubt; see the notes after the results.", "values": {"sites": {"Sn": {"isomer_shift_mm_per_s": 4.24, "quadrupole_splitting_mm_per_s": -0.01, "Vzz_1e21_V_per_m2": 0.121, "asymmetry": 0, "Vzz_axis": "along c", "contact_hyperfine_field_T": null}}}, "structure": {"cell": {"a": 7.613, "c": 14.094}, "sites": [["Tl", "2b", 0, 0, 0], ["Np", "2c", "1/3", "2/3", 0.25], ["Sn", "2d", "2/3", "1/3", 0.25], ["Br", "12i", 0.0072, 0.3698, 0.1306]], "relaxed_in": "r²SCAN+U (U = 1 eV on Np)", "starting_structure": "a calculated one from the Alexandria database"}, "ground_state": {"method": "r²SCAN+U", "program": "dft", "energy_above_hull_meV_per_atom": 36, "magnetic_order": "ferromagnetic", "kind_of_order_is_decided_in_this_method": false}, "notes_on_the_results": {"notes": ["At Sn the calculation gives a contact hyperfine field of −4.4 T, counted as positive along the crystal's net spin moment.", "By Löwdin's projections, Sn's valence shell holds 1.96 s and 1.41 p electrons, of which the p orbital along the axis of Vzz holds 0.47 electrons, and the two across it 0.47 each on average. These counts move charge from anions to cations, so they compare only between sites with like neighbours, and to about 0.03 electron. In our tests an imbalance of under 0.2 electron followed the gradient poorly. In a few test crystals an s electron was worth about +3.6 mm/s of shift, and a p electron −0.4.", "The remaining notes are on the crystal's structure and ground state.", "The magnetic order is undecided, since the lowest states are too close to rank with confidence. The spins lie 7.6 Å or more apart and hardly couple, so they would be paramagnetic at all but the lowest temperatures.", "The gap depends on the order: in r²SCAN+U and on the same k-points, another state, with opposed spins and no net moment, has a gap that is 0.09 eV wider.", "The electrons with a U may settle in several states, and this is the lowest that a search found in this cell."]}, "run_times": {"this_property": ["r²SCAN single point (18 atoms, 18 k-points, spin-polarised): 99 s on 4 vCPUs (Intel Xeon).", "r²SCAN single point, 2 runs (18 atoms, 75 k-points, spin-polarised): 31 to 32 s each on 16 vCPUs (Intel Xeon).", "r²SCAN single point with electric field gradients (18 atoms, 75 k-points, spin-polarised): 48 s on 16 vCPUs (Intel Xeon).", "Together these used 36 vCPU-minutes."]}}